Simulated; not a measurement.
{"formula": "Na2PH", "space_group": "Cmcm", "property": "refractive index and optical absorption", "method": {"name": "r²SCAN by independent particles, moved to HSE06's gap, without excitons, local fields, phonons or spin–orbit coupling", "program": "dft", "known_error": "In our tests on 54 crystals with direct gaps over 1.2 eV, it missed the refractive index measured below the gap by 3% on average, while Abbe numbers were about a quarter too high, and absorption near the edge was often only half the measured."}, "notes": ["The onsets share the error of HSE06's gap. In our tests on 150 semiconductors to which it gave 1 to 4 eV, HSE06 missed the measured gap by 0.3 eV on average, and was up to about 1 eV too narrow in ionic ones.", "The remaining notes are on the crystal's structure and ground state.", "The gap in r²SCAN is typically 20 to 30% too narrow, by our tests."], "structure": {"cell": {"a": 7.079, "b": 6.43, "c": 7.067}, "sites": [["Na", "8e", 0.247, 0, 0], ["P", "4c", 0, 0.2458, 0.25], ["H", "4c", 0, 0.4697, 0.25]], "relaxed_in": "r²SCAN", "starting_structure": "a guess, made by putting other elements into another crystal's structure, and relaxing or resizing it with learned potentials"}, "values": {"refractive_index_at_long_wavelengths": 2.06, "electronic_permittivity": 4.26, "refractive_index_at_589_nm": 2.31, "refractive_index_at_589_nm_by_polarisation": {"along a": 2.44, "along b": 2.03, "along c": 2.44}, "birefringence_at_long_wavelengths": 0.195, "birefringence_at_589_nm": 0.418, "abbe_number": null, "onset_of_direct_absorption_at_1_per_μm_eV": 2.22, "onset_above_band_gap_eV": 0.02, "onset_of_direct_absorption_at_10_per_μm_eV": 3.1, "direct_absorption_at_589_nm_per_μm": 0, "efficiency_of_an_ideal_solar_cell_0.5_μm_thick_by_direct_absorption_percent": 17.8}, "ground_state": {"method": "r²SCAN", "program": "dft", "energy_above_hull_meV_per_atom": 0, "magnetic_order": "none"}, "notes_on_the_results": {"notes": ["Every transition is moved up by 0.29 eV, which makes the least direct gap 2.20 eV, as in HSE06. That is also its band gap.", "The transition across r²SCAN's least direct gap, at Γ, is allowed: its Kane energy 2|p|²/m is 4.83 eV, as a mean over polarisations (7.3 along a, 0.00 along b and 7.2 along c). That is summed over the 2 transitions within about 0.03 eV of the lowest.", "Some polarisation reaches 1 per μm at 2.20 eV, and at 3.19 eV all of them do, a spread of 0.99 eV. By axis, it is first reached at 2.21 eV along a, 3.19 eV along b and 2.20 eV along c.", "Up to 9 eV, the mean ε₂, smoothed by 0.1 eV, has peaks of 4.2 at 3.9 eV and 6.3 at 6.2 eV.", "The mean index rises by 0.1626 from 656 to 486 nm, for an Abbe number of 8.1, which doesn't count, since the crystal absorbs at or near those wavelengths.", "Sunlight (AM1.5G) offers 10.7 mA/cm² above the band gap of 2.20 eV, of which a film 500 nm thick on a mirror, with no reflection at its front, absorbs 10.2. With only the radiative loss of a perfect absorber with that gap, a film's efficiency would be 17.8%."]}, "run_times": {"this_property": ["HSE06 single point (8 atoms, 64 k-points): 7 s on 16 vCPUs (AMD EPYC).", "r²SCAN single point with independent-particle optics (8 atoms, 108 k-points, 56 bands, k·p interpolation between the k-points): 24 s on 4 vCPUs (AMD EPYC).", "r²SCAN single point with independent-particle optics (8 atoms, 108 k-points, 1 k-point for the optics, 14 empty bands): 6 s on 4 vCPUs (AMD EPYC).", "Together these used 3.9 vCPU-minutes."]}}